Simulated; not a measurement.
{"formula": "CuGaO2", "space_group": "Pna2_1", "property": "electronic permittivity and Born charges", "method": {"name": "HSE06 perturbation theory, with the ions held, on the structure from r²SCAN", "program": "dft", "known_error": "In our tests of HSE06 on 19 crystals without moments, the electronic permittivity was typically 2% from the measured one, and at worst 35% too low."}, "notes": ["The indices and the reflectance, at normal incidence, hold well below the gap and above the vibrations, and the polarisability is by Clausius and Mossotti's relation. A single permittivity is a mean over directions, and the single index and the reflectance follow from the mean electronic permittivity. The principal indices are listed lowest first, and the birefringence is their spread.", "Tensors have x along a and y in the plane of a and b, and a Born tensor is that of the atom at its site's listed position, with a row for each direction of the field. An element's sites are numbered in the structure's order.", "The structure's stability wasn't tested in HSE06.", "The remaining notes are on the crystal's structure and ground state.", "r²SCAN binds monovalent Cu in oxides too weakly against divalent Cu and the metal, by about 0.1 eV for each Cu atom in our test against measurement. So it makes Cu₂O unstable against CuO and Cu, though the real one is stable.", "r²SCAN puts Cu's and Ag's filled d levels too high, so such a compound's gap is typically 0.8 to 1.5 eV too narrow, and can close."], "caution": "Some of these results are doubtful; see the notes after them.", "structure": {"cell": {"a": 5.5, "b": 6.618, "c": 5.236}, "sites": [["Cu", "4a", 0.0133, 0.1201, 0], ["Ga", "4a", 0.0799, 0.6229, -0.0384], ["O", "4a", 0.0584, 0.6032, 0.6083], ["O", "4a", 0.1001, 0.1548, 0.5669]], "relaxed_in": "r²SCAN", "starting_structure": "a calculated one from the Materials Project"}, "values": {"electronic_permittivity": 4.12, "refractive_index": 2.03, "principal_refractive_indices": [1.991, 2.044, 2.057], "birefringence": 0.067, "reflectance_below_the_gap": 0.116, "electronic_polarisability_Å3_per_formula_unit": 5.8, "electronic_permittivity_tensor": [[4.18, 0, 0], [0, 3.96, 0], [0, 0, 4.23]], "born_charges_e": [{"site": "Cu", "mean": 1.05, "tensor": [[0.89, 0.06, -0.13], [0, 1.23, -0.04], [-0.06, 0.01, 1.02]]}, {"site": "Ga", "mean": 2.93, "tensor": [[3.01, -0.24, 0.02], [-0.05, 2.86, 0.03], [-0.07, -0.24, 2.92]]}, {"site": "O1", "mean": -2.0, "tensor": [[-1.83, -0.02, -0.27], [-0.2, -2.05, -0.28], [-0.15, -0.14, -2.13]]}, {"site": "O2", "mean": -1.98, "tensor": [[-2.08, 0.12, 0.02], [0.34, -2.04, 0.09], [0.05, -0.02, -1.81]]}]}, "ground_state": {"method": "r²SCAN", "program": "dft", "energy_above_hull_meV_per_atom": 174, "magnetic_order": "none"}, "notes_on_the_results": {"notes": ["Where the gap without exact exchange is narrow or closed, as it is here, HSE06's electronic permittivity can be far off.", "The remaining notes are on the crystal's structure and ground state.", "The crystal lies 174 meV per atom above another structure of this formula, one from the Materials Project in space group R-3m."]}, "run_times": {"this_property": ["HSE06 single point (16 atoms, 48 k-points): 36 s on 16 vCPUs (AMD EPYC).", "HSE06 DFPT permittivity and Born charges with their ground state (16 atoms, 48 k-points): 20 min on 16 vCPUs (AMD EPYC).", "Together these used 5.5 vCPU-hours."]}}